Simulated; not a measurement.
{"formula": "ZnScInSe3", "space_group": "Cmcm", "property": "band gap under pressure", "method": {"name": "r²SCAN+rVV10, from cells of slightly less and more volume with the shape and atoms relaxed, at 0 K", "program": "dft", "known_error": "In our tests of r²SCAN on nine mostly stiff crystals without moments, the gap's dE/d ln V was on average 1.0 eV from the measured one and its dE/dP 7 meV per GPa, though a soft crystal's error per GPa can be many times that."}, "notes": ["The remaining notes are on the crystal's structure and ground state.", "The gap in r²SCAN+rVV10 is typically 20 to 30% too narrow, by our tests."], "structure": {"cell": {"a": 3.919, "b": 14.25, "c": 10.356}, "sites": [["Zn", "4c", 0, 0.4607, 0.25], ["Sc", "4a", 0, 0, 0], ["In", "4c", 0, 0.7494, 0.25], ["Se", "4c", 0, 0.0669, 0.25], ["Se", "8f", 0, 0.3718, 0.0517]], "relaxed_in": "r²SCAN+rVV10", "starting_structure": "a calculated one from the Open Quantum Materials Database"}, "values": {"gap_slope_with_pressure_meV_per_GPa": -59.0, "gap_slope_with_log_volume_eV": 1.99, "least_direct_gap_slope_with_log_volume_eV": 1.99, "hydrostatic_bulk_modulus_GPa": 33.8}, "ground_state": {"method": "r²SCAN+rVV10", "program": "dft", "energy_above_hull_meV_per_atom": 64, "band_gap_eV": 1.34, "magnetic_order": "none"}, "notes_on_the_results": {"notes": ["With 2% less and more volume (steps of 0.02 in ln V), and the shape and atoms relaxed, the pressure changes by +0.71 and −0.64 GPa, which is a bulk modulus of 33.8 GPa. Each 1% of volume changes a by 0.17%, b by 0.57% and c by 0.25%.", "The r²SCAN+rVV10 gap changes by −41 meV when squeezed and by +39 meV when stretched, so dE/d ln V is 1.99 eV and dE/dP is −59.0 meV per GPa.", "The least direct gap changes by −41 meV when squeezed and by +39 meV when stretched, so its dE/d ln V is 1.99 eV and its dE/dP is −59.0 meV per GPa."]}, "run_times": {"this_property": ["r²SCAN+rVV10 relaxation in a fixed cell, 6 runs (12 atoms, 144 k-points): from 8 s (3 steps) to 22 s (4 steps) on 16 vCPUs (AMD EPYC), summing to 94 s.", "r²SCAN+rVV10 single point with band energies, 3 runs (12 atoms, 48 k-points): from 15 s (bands at 31 k-points) to 16 s (bands at 32 k-points) on 4 vCPUs (AMD EPYC), summing to 46 s.", "Together these used 28 vCPU-minutes."]}}